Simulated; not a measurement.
{"material": "amorphous Al₆₇B₃₃ oxide", "family": "silicate glasses and oxynitrides", "design": {"base": "Al", "second": "B", "second_percent": 33, "third": null, "third_percent": 0, "fourth": null, "fourth_percent": 0, "nitrogen": 0}, "nominal_atomic_percent": {"Al": 26.8, "B": 13.2, "O": 60.0}, "method": "One cell of this glass, which learned potentials quenched from the melt and DFT then relaxed. One cell's values scatter about the glass's. Springs kept the hot anions from pairing. So fast a quench leaves more disorder than a real glass has, and the composition may really crystallise or unmix. VASP then calculated the cells in r²SCAN+rVV10 at one k-point, without spin. A cell counts as relaxed if no force is over 0.15 eV/Å. A learned potential proposes how the ions follow a strain or a field, and directions in which it slides are pinned. That can leave one cell's modulus a fifth too high. The moduli are Voigt's averages, an upper bound. Neighbours are counted within 1.32 times the cation's usual distance to its three nearest anions, and their means are over the cations. The mean bond length averages each kind of bond's median. The formation energy is from the elements' crystals and molecules, whose runs had their own cutoff and k-meshes, with no correction. The electrons' responses are plain r²SCAN's. The spectrum is of independent electrons on a finer mesh, with the empty bands raised by HSE06's shift. Tauc's line is fitted where α is 30,000 to 200,000 per cm, and no gap is given where it ends well below the cells' lowest transitions. The index is at 633 nm, from ε∞ in a finite field, with that spectrum's dispersion.", "check_against_measurements": {"summary": "Against measurements on dense films and bulk glasses of oxides and oxynitrides, this method's mean error, and its root-mean-square error in a change, were: density 1% low and 5% (45 cases); Young's modulus 18% low and 21% (29 cases); index 1% high and 3% (34 cases); dielectric constant κ 3% low and 37% (76 cases); Tauc gap 13% low and 23% (31 cases, and 1 with no value). Over amorphous materials of all sorts, they were 1% high and 2% for 50 bond lengths, and 1% high and 13% for 53 coordination numbers. No formation energy or thermal conductivity was compared.", "properties": {"density": {"bar": "met", "least_change_taken_as_resolved": "12%"}, "Young's modulus": {"bar": "missed, with an error in a change of 21% (23% among films), against a bar of 11% and 64% for predicting no change", "least_change_taken_as_resolved": "26%"}, "refractive index": {"bar": "missed, with an error in a change of 4.1% among films, against a bar of 3.5% and 19% for predicting no change", "least_change_taken_as_resolved": "7%"}, "dielectric constant κ": {"bar": "missed, with an error in a change of 37% (45% among films), against a bar of 15% and 90% for predicting no change", "least_change_taken_as_resolved": "57%"}, "Tauc gap": {"bar": "missed, with an error in a change of 23%, against a bar of 9% and 39% for predicting no change", "least_change_taken_as_resolved": "26%"}, "mean bond length": {"bar": "missed, with an error in a change of 2.7% among films, against a bar of 2% and 22% for predicting no change", "least_change_taken_as_resolved": "4%"}, "mean coordination number": {"bar": "missed, with an error in a change of 13% (15% among films), against a bar of 10% and 69% for predicting no change", "least_change_taken_as_resolved": "17%"}}}, "atoms_in_the_cell": {"Al": 27, "B": 13, "O": 60}, "density_g_per_cm3": 2.837, "youngs_modulus_gpa": 122.499, "mean_coordination": 4.15, "mean_bond_length_angstrom": 1.719, "formation_energy_ev_per_atom": -2.99, "static_dielectric_constant": 6.896, "refractive_index": 1.624, "tauc_gap_ev": 6.394, "bulk_modulus_gpa": 95.222, "shear_modulus_gpa": 47.643, "electronic_dielectric_constant": 2.603, "hse06_gap_between_levels_at_gamma_ev": 5.828, "failures": [], "structure_from_the_learned_potential": {"cubic_cell_side_angstrom": 10.26, "positions_angstrom": {"Al": [[3.156, 9.937, 7.884], [2.977, 6.548, 1.054], [0.651, 1.603, 2.217], [6.609, 6.671, 8.196], [1.688, 9.258, 0.215], [8.91, 9.229, 2.211], [4.461, 4.919, 4.834], [5.457, 0.516, 3.321], [1.689, 4.023, 7.554], [1.729, 9.53, 5.037], [9.192, 10.182, 4.69], [3.294, 2.66, 2.49], [2.983, 6.932, 6.521], [9.998, 4.245, 4.12], [4.227, 3.852, 10.015], [3.956, 7.938, 3.592], [5.756, 6.486, 1.062], [8.366, 5.873, 6.109], [8.43, 2.045, 2.79], [4.252, 0.65, 0.408], [8.541, 7.806, 10.093], [5.879, 3.711, 2.46], [7.653, 5.283, 3.573], [7.219, 3.631, 8.223], [0.218, 6.426, 1.873], [7.128, 1.255, 5.912], [6.865, 7.835, 3.778]], "B": [[6.857, 0.097, 0.928], [9.443, 10.161, 9.11], [4.435, 3.804, 7.634], [1.13, 1.346, 6.602], [1.576, 4.252, 0.814], [4.108, 7.227, 8.669], [10.204, 5.346, 9.508], [4.545, 0.285, 6.108], [0.303, 7.706, 5.662], [7.925, 9.056, 7.334], [8.846, 2.156, 10.02], [2.675, 0.086, 2.607], [2.12, 5.041, 3.569]], "O": [[5.347, 4.674, 1.006], [5.858, 4.791, 3.849], [5.504, 0.743, 5.201], [3.142, 9.964, 9.688], [0.174, 9.591, 9.774], [1.658, 3.117, 1.542], [4.064, 0.09, 2.112], [9.461, 6.445, 9.402], [1.654, 7.599, 0.74], [7.117, 2.448, 7.049], [3.954, 2.37, 0.683], [8.038, 9.065, 3.692], [3.38, 9.883, 5.765], [8.061, 1.375, 4.452], [9.073, 1.186, 9.025], [3.211, 8.063, 7.992], [8.602, 9.123, 8.568], [9.333, 1.91, 1.041], [0.0, 8.664, 4.712], [6.93, 6.691, 2.389], [8.584, 4.459, 5.096], [2.349, 1.358, 3.282], [4.565, 4.035, 6.33], [1.707, 0.157, 1.527], [10.045, 2.728, 3.318], [4.723, 0.408, 7.441], [2.546, 9.116, 3.461], [1.304, 4.811, 4.573], [4.191, 6.966, 9.995], [9.437, 5.586, 3.027], [9.44, 7.767, 1.434], [7.592, 3.603, 2.567], [4.291, 7.018, 2.128], [1.697, 0.568, 7.573], [9.788, 0.31, 2.9], [8.077, 3.212, 9.694], [0.602, 0.613, 5.492], [5.885, 0.225, 0.033], [7.132, 8.0, 7.196], [3.304, 4.277, 3.48], [2.753, 4.841, 0.362], [4.966, 2.319, 3.058], [3.884, 6.684, 4.942], [5.449, 3.904, 8.634], [9.806, 6.831, 6.287], [2.335, 5.49, 7.01], [0.388, 4.441, 8.645], [3.283, 3.486, 8.362], [1.662, 7.946, 5.944], [7.882, 9.448, 0.77], [7.334, 6.61, 4.895], [6.876, 7.027, 9.927], [7.535, 5.306, 7.589], [6.888, 0.8, 2.153], [8.13, 10.018, 6.363], [1.112, 2.683, 6.604], [0.408, 5.036, 0.636], [4.912, 6.576, 7.789], [5.432, 8.882, 3.727], [1.874, 5.981, 2.575]]}}, "structure_relaxed_by_dft": {"cubic_cell_side_angstrom": 10.23, "positions_angstrom": {"Al": [[3.128, 9.932, 7.851], [2.977, 6.523, 1.045], [0.659, 1.597, 2.212], [6.577, 6.663, 8.17], [1.681, 9.225, 0.209], [8.9, 9.192, 2.213], [4.455, 4.881, 4.813], [5.455, 0.514, 3.305], [1.661, 4.01, 7.542], [1.717, 9.501, 5.018], [9.156, 10.159, 4.678], [3.291, 2.644, 2.483], [2.984, 6.905, 6.511], [9.986, 4.223, 4.145], [4.21, 3.829, 9.979], [3.942, 7.895, 3.586], [5.753, 6.464, 1.057], [8.341, 5.836, 6.098], [8.419, 2.051, 2.771], [4.25, 0.638, 0.391], [8.529, 7.798, 10.065], [5.869, 3.697, 2.442], [7.645, 5.264, 3.559], [7.198, 3.629, 8.21], [0.225, 6.403, 1.881], [7.107, 1.275, 5.882], [6.844, 7.806, 3.777]], "B": [[6.851, 0.095, 0.908], [9.423, 10.134, 9.068], [4.404, 3.762, 7.598], [1.092, 1.368, 6.583], [1.569, 4.23, 0.807], [4.093, 7.214, 8.639], [10.158, 5.327, 9.483], [4.525, 0.319, 6.096], [0.3, 7.671, 5.645], [7.876, 9.044, 7.301], [8.839, 2.163, 9.99], [2.674, 0.074, 2.598], [2.126, 5.033, 3.57]], "O": [[5.331, 4.657, 0.996], [5.854, 4.766, 3.839], [5.482, 0.759, 5.177], [3.124, 9.938, 9.654], [0.168, 9.534, 9.733], [1.66, 3.091, 1.527], [4.066, 0.075, 2.095], [9.435, 6.438, 9.362], [1.655, 7.573, 0.735], [7.123, 2.453, 7.032], [3.946, 2.351, 0.68], [8.006, 9.043, 3.681], [3.35, 9.881, 5.768], [8.032, 1.386, 4.423], [9.082, 1.2, 8.987], [3.218, 8.07, 7.952], [8.568, 9.107, 8.524], [9.324, 1.902, 1.038], [10.226, 8.629, 4.689], [6.922, 6.669, 2.386], [8.56, 4.422, 5.097], [2.35, 1.343, 3.285], [4.536, 3.98, 6.291], [1.698, 0.149, 1.522], [10.037, 2.726, 3.314], [4.696, 0.46, 7.43], [2.542, 9.072, 3.454], [1.319, 4.817, 4.588], [4.185, 6.959, 9.967], [9.43, 5.566, 3.048], [9.422, 7.734, 1.44], [7.584, 3.604, 2.539], [4.292, 6.988, 2.124], [1.672, 0.614, 7.57], [9.767, 0.308, 2.898], [8.055, 3.216, 9.678], [0.577, 0.6, 5.488], [5.882, 0.22, 0.005], [7.063, 8.003, 7.172], [3.299, 4.249, 3.462], [2.747, 4.822, 0.351], [4.963, 2.307, 3.046], [3.865, 6.638, 4.926], [5.425, 3.878, 8.602], [9.767, 6.805, 6.28], [2.319, 5.494, 7.068], [0.356, 4.396, 8.632], [3.252, 3.442, 8.332], [1.664, 7.915, 5.921], [7.881, 9.414, 0.76], [7.316, 6.584, 4.891], [6.858, 7.015, 9.899], [7.502, 5.297, 7.575], [6.879, 0.799, 2.132], [8.092, 10.004, 6.33], [1.051, 2.707, 6.556], [0.401, 5.018, 0.643], [4.882, 6.54, 7.754], [5.409, 8.849, 3.742], [1.88, 5.965, 2.571]]}}, "run_times": ["melt and quench on the learned potential PET-MAD-S 1.6 (with VASP's single points, to correct its pressure), 6 runs (100 atoms): 5,980 to 6,864 s each on 4 vCPUs (AMD EPYC).", "r²SCAN+rVV10 relaxation in VASP, 6 runs (100 atoms): 182 to 390 s each on 16 vCPUs (AMD EPYC, Intel Xeon).", "r²SCAN response to a field in VASP, 4 runs (100 atoms): 573 to 1,222 s each on 16 vCPUs (AMD EPYC, Intel Xeon).", "r²SCAN+rVV10 force constants in VASP, 4 runs (100 atoms): 422 to 550 s each on 16 vCPUs (AMD EPYC).", "r²SCAN+rVV10 elastic constants in VASP, 6 runs (100 atoms): 522 to 1,308 s each on 16 vCPUs (AMD EPYC, Intel Xeon).", "HSE06 levels in VASP, 4 runs (100 atoms): 81 to 898 s each on 16 vCPUs (AMD EPYC, Intel Xeon).", "r²SCAN optical spectrum in VASP, 4 runs (100 atoms): 293 to 679 s each on 16 vCPUs (AMD EPYC)."]}